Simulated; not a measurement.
{"formula": "MnB4O7", "space_group": "Cmcm", "property": "dielectric response", "method": {"name": "r²SCAN+U (U = 1.7 eV on Mn) finite displacements for the vibrations and the Born charges, by forces and Berry phases, and HSE06 perturbation theory for the electronic permittivity, at 0 K, in its magnetic order and averaged over that order's domains", "program": "dft", "known_error": "In our tests of this method on magnetic insulators in which HSE06 gave a value, most of them with a U, the electronic permittivity was typically 5% from the measured one (12 crystals, whose mean errors reached 10%), and the static one typically 7% (15, many measured at room temperature, whose mean errors reached 21%)."}, "notes": ["Perturbation theory here doesn't take r²SCAN with spin, so the electronic permittivity is HSE06's, on the same structure.", "The indices and the reflectance, at normal incidence, hold well below the gap and above the vibrations, and the polarisability is by Clausius and Mossotti's relation. A single permittivity is a mean over directions, and the single index and the reflectance follow from the mean electronic permittivity. The principal indices are listed lowest first, and the birefringence is their spread.", "Tensors have x along a and y in the plane of a and b, and a Born tensor is that of the atom at its site's listed position, with a row for each direction of the field. An element's sites are numbered in the structure's order.", "The listed frequencies are harmonic, at Γ and transverse, with each degenerate set given once. Stability away from Γ wasn't calculated.", "The remaining notes are on the crystal's structure and ground state.", "A real form can lie above another if it is made at high pressure or temperature. DFT can also misrank two forms, as r²SCAN puts rutile above anatase, and hcp Co above bcc.", "In our tests on oxides of divalent Mn or Ni, the gap in r²SCAN with a U was mostly too narrow, by up to 1.8 eV.", "r²SCAN+U can choose the wrong magnetic order, or give one to a crystal that really has none."], "values": {"static_permittivity": 8.23, "electronic_permittivity": 3.08, "ionic_permittivity": 5.16, "refractive_index": 1.75, "principal_refractive_indices": [1.74, 1.748, 1.773], "birefringence": 0.033, "reflectance_below_the_gap": 0.075, "electronic_polarisability_Å3_per_formula_unit": 9.17, "static_permittivity_tensor": [[7.71, 0, 0], [0, 7.38, 0], [0, 0, 9.62]], "electronic_permittivity_tensor": [[3.03, 0, 0], [0, 3.06, 0], [0, 0, 3.14]], "born_charges_e": [{"site": "Mn", "mean": 2.43, "tensor": [[2.54, 0, 0], [0, 2.14, 0], [0, 0, 2.61]]}, {"site": "B1", "mean": 2.57, "tensor": [[2.22, 0, 0], [0, 2.79, -0.13], [0, 0.09, 2.69]]}, {"site": "B2", "mean": 2.54, "tensor": [[2.6, 0.02, 0], [-0.01, 2.57, 0], [0, 0, 2.45]]}, {"site": "O1", "mean": -1.84, "tensor": [[-2.42, 0, 0], [0, -1.76, 0], [0, 0, -1.34]]}, {"site": "O2", "mean": -1.83, "tensor": [[-1.84, -0.54, 0], [-0.48, -1.55, 0], [0, 0, -2.11]]}, {"site": "O3", "mean": -1.78, "tensor": [[-1.52, -0.5, -0.05], [-0.55, -2.0, 0.35], [0.03, 0.45, -1.83]]}], "infrared_active_frequencies_cm-1": [200, 205, 237, 270, 344, 374, 447, 524, 528, 539, 605, 622, 654, 683, 693, 722, 739, 781, 792, 867, 1037, 1041, 1062, 1084, 1090, 1154, 1195], "permittivity_that_each_adds": [0.44, 0.98, 0.57, 0.03, 0.0, 0.01, 0.04, 0.0, 0.02, 0.24, 0.3, 0.08, 0.34, 0.37, 0.3, 0.01, 0.07, 0.13, 0.16, 0.38, 0.03, 0.03, 0.0, 0.02, 0.27, 0.27, 0.05], "other_optical_frequencies_cm-1": [165, 172, 184, 214, 261, 307, 314, 317, 367, 388, 438, 442, 452, 462, 468, 498, 541, 547, 554, 556, 617, 625, 640, 649, 694, 705, 730, 748, 773, 886, 905, 933, 967, 978, 1028, 1039, 1064, 1151, 1164, 1178, 1182, 1189], "highest_polar_longitudinal_frequency_cm-1": 1363}, "structure": {"cell": {"a": 10.888, "b": 6.65, "c": 5.191}, "sites": [["Mn", "4c", 0, 0.2223, 0.25], ["B", "8e", 0.293, 0, 0], ["B", "8g", 0.1194, 0.7966, 0.25], ["O", "4c", 0, 0.9015, 0.25], ["O", "8g", 0.2156, 0.9737, 0.25], ["O", "16h", 0.1331, 0.3222, 0.5234]], "relaxed_in": "r²SCAN+U (U = 1.7 eV on Mn)", "starting_structure": "a calculated one from the Materials Project"}, "ground_state": {"method": "r²SCAN+U", "program": "dft", "energy_above_hull_meV_per_atom": 31, "magnetic_order": "antiferromagnetic"}, "notes_on_the_results": {"notes": ["Of the 5.16 that the ions add to the mean permittivity, 0.98 comes from the vibration at 205 cm⁻¹ (kinetic energy 55% Mn and 41% O), 0.57 from that at 237 cm⁻¹ (71% Mn and 23% O) and 0.44 from that at 200 cm⁻¹ (70% Mn and 24% O). The polar vibrations' mean frequency, weighted by what each adds and taken over inverse squares, is 318 cm⁻¹.", "The lowest optical vibration's kinetic energy is 73% Mn and 22% O, and the highest one's 54% O and 46% B.", "The structure's symmetry forbids piezoelectricity.", "For comparison, the crystal was relaxed again and calculated wholly in PBEsol, with a U of 3.9 eV on Mn. Its volume there is 0.1% larger. That gives a mean electronic permittivity of 3.31 and a static one of 8.32, with the lowest vibration at 161 cm⁻¹. That relaxation, and any run in PBEsol with phonons or Berry phases, count in this record's times, but not in its values.", "The remaining notes are on the crystal's structure and ground state.", "The crystal lies 31 meV per atom above another structure of this formula, one from the Materials Project in space group Pbca."]}, "run_times": {"this_property": ["r²SCAN+U finite-difference Γ-point phonons with their ground state (48 atoms, 32 k-points, spin-polarised): 36 min on 16 vCPUs (AMD EPYC).", "r²SCAN+U single point with Berry-phase polarisation, 41 runs (48 atoms, 48 k-points, spin-polarised): 94 s to 4.0 min each on 16 vCPUs (AMD EPYC), summing to 2.0 h.", "HSE06 single point (48 atoms, 8 k-points, spin-polarised): 2.1 min on 16 vCPUs (AMD EPYC).", "HSE06 DFPT permittivity and Born charges with their ground state (48 atoms, 8 k-points, spin-polarised): 10 min on 32 vCPUs (AMD EPYC).", "PBEsol+U single point, 2 runs (48 atoms, spin-polarised): 11 s (32 k-points) and 24 s (108 k-points) on 16 vCPUs (AMD EPYC).", "PBEsol+U relaxation (48 atoms, 32 k-points, spin-polarised, 6 steps): 56 s on 16 vCPUs (AMD EPYC).", "PBEsol+U single point with band energies, 2 runs (48 atoms, 108 k-points, spin-polarised): 27 s (bands at 30 k-points) and 41 s (bands at 45 k-points) on 16 vCPUs (AMD EPYC).", "PBEsol+U DFPT Γ-point phonons, permittivity and Born charges with their ground state (48 atoms, 30 k-points, spin-polarised): 42 min on 16 vCPUs (AMD EPYC).", "Together these used 60 vCPU-hours."]}}